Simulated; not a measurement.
{"formula": "CaAg6Au6", "space_group": "Immm", "property": "plasma frequency and Fermi velocity", "method": {"name": "r²SCAN", "program": "The DFT code and BoltzTraP2 26.3.1", "known_error": "In our tests on 28 metals, its plasma frequencies missed the measured ones by 13% in the median and were mostly too high, most of all in the magnets Fe and FeSn, at 1.7 and 2.6 times the measured."}, "notes": ["BoltzTraP2 interpolated the bands from 2702 irreducible k-points. The sums over the Fermi surface are at 300 K, without spin–orbit coupling. The plasma frequency is Drude's, unscreened. All electrons are taken to have one mean free path λ, which isn't calculated. Correlations that make electrons heavier are left out."], "structure": {"cell": {"a": 5.485, "b": 9.506, "c": 9.537}, "sites": [["Ca", "2a", 0, 0, 0], ["Ag", "4g", 0, 0.3534, 0], ["Ag", "4h", 0, 0.2815, 0.5], ["Ag", "4i", 0, 0, 0.3539], ["Au", "4j", 0.5, 0, 0.2106], ["Au", "8k", 0.25, 0.25, 0.25]], "relaxed_in": "r²SCAN", "starting_structure": "a calculated one from the Alexandria database"}, "values": {"plasma_frequency_eV": 5.84, "rms_fermi_velocity_1e5_m_per_s": 9.55, "resistivity_times_mean_free_path_1e-16_ohm_m2": 14.5, "lowest_plasma_frequency_eV": 5.66, "highest_plasma_frequency_eV": 6.18, "resistivity_times_mean_free_path_along_best_axis_1e-16_ohm_m2": 13.4, "resistivity_times_mean_free_path_along_worst_axis_1e-16_ohm_m2": 15.4}, "ground_state": {"method": "r²SCAN", "program": "dft", "energy_above_hull_meV_per_atom": 50, "magnetic_order": "none"}, "notes_on_the_results": {"notes": ["The plasma frequency is 6.18 eV along b, 5.68 along c and 5.66 along a, with a root mean square of 5.84. On their own k-mesh, these sums have 0.27 states per eV and atom at the Fermi level.", "The resistivity times λ is 13.4 × 10⁻¹⁶ Ω m² along b, 14.9 along a and 15.4 along c, with a harmonic mean of 14.5."]}, "run_times": {"this_property": ["r²SCAN single point with band energies, 14 runs (13 atoms, 160 k-points): from 18 s (bands at 59 k-points) to 62 s (bands at 320 k-points) on 16 vCPUs, summing to 9.8 min.", "BoltzTraP2, band interpolation and Boltzmann transport, 5 runs (13 atoms): from 13 s (5 bands, 59 irreducible k-points) to 82 s (6 bands, 2,702 irreducible k-points) on 4 vCPUs (AMD EPYC), summing to 2.5 min.", "Together these used 2.8 vCPU-hours."]}}